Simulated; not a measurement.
{"material": "amorphous Sc₀.₈Si₀.₂O₁.₆ on monolayer WS₂", "family": "amorphous insulators on monolayer channels", "design": {"channel": "WS2", "host": "Sc", "guest": "Si", "share": 0.2, "nitrogen": 0}, "what": "one periodic stack of amorphous Sc₀.₈Si₀.₂O₁.₆ and monolayer WS₂, with two interfaces", "formula": "Sc36W12H8O76S24Si9", "method": "A stack is periodic, with one perfect trigonal prismatic sheet of 12 formula units between the two faces of a film of the insulator. The film was melted and quenched alone by the learned potential PET-MAD, with every mass set to 25 u, and four hydrogens on each face, which extra anions balance (two H₂O in an oxide). Restraints kept it within 21 Å, the anions apart, and each hydrogen on an anion near its face. That potential, with D3's dispersion, laid the sheet on the film and set the stack's height. Then r²SCAN+rVV10 relaxed its atoms for up to about eight steps at Γ, and r²SCAN at one other k-point lined up the sheet and the film's middle by the potentials at their atoms. The insulator's edges are medians over 6 cells of the glass alone, which PET-MAD quenched and r²SCAN relaxed. They are from PBE0 with 1/ε∞ of exact exchange, in one snapshot of PET-MAD's zero-point and 300 K vibrations. The sheet is cut from the 2H crystal, as r²SCAN+rVV10 relaxes that. Its edges are the free sheet's in HSE06, each moved as spin–orbit coupling moves r²SCAN's. The code is our DFT code, but for the crystal, the spin–orbit shifts and the glass's ε∞, which are VASP's.", "check_against_measurements": {"summary": "This method failed its check, against 20 barriers for holes by photoemission on MoS₂ and WS₂ of one or more layers. A change of insulator was 1.31 eV off (root mean square), where 0.5 was allowed and predicting no change gives 1.28. The values were 1.0 eV off, and the worst, one each of TiO₂ and ZnO, 2.5 eV. Three changes of channel on silica were 0.95 eV off, against 0.57. Six conduction edges by internal photoemission were from 0.4 eV too low to 1.4 eV too high. These figures are from before hydrogen was tethered to the anions in the melt. The channel's gap, which the barrier for electrons subtracts, is unchecked, as are the density, the permittivity and the bonds.", "properties": {}}, "caveats": ["The barriers rest on the dipoles of the film's faces, which the potential and the assumed amount of hydrogen set, and the standard errors leave that out. The potential feels no long-range field, and nothing keeps a film unpolarised. So a stack's barriers are for the film's middle, between faces whose own can differ by 2 eV. An insulator that is grown on a sheet may meet it quite differently, and its screening of the sheet's gap isn't included.", "A stack has a gap if r²SCAN gives it over 0.3 eV at its one k-point. The others are averaged in, and the mean is unsound if they are the majority.", "By our own rule, a cell is partly crystallised if its cations' strongest Bragg peak is over half a perfect crystal's. Glassy ones have 0.15 to 0.4 of it, and some lie between.", "The hybrid's gaps of these glasses can miss those of real films by about 2 eV either way. Silica's is 9.9 eV against a measured 8.9 (Afanas'ev and Stesmans, 2000).", "The quick quench leaves defects in some films, such as molecules of water, or silicon with under four anions."], "this_stack": {"electron_barrier_ev": 2.141, "hole_barrier_ev": 2.253, "r2scan_gap_at_one_k_point_ev": 2.42}, "mean_of_all_stacks": {"electron_barrier_ev": 2.26, "hole_barrier_ev": 2.135, "percent_with_a_gap": 100.0}, "partly_crystallised": false, "strongest_bragg_peak_of_the_cations": 0.235, "closest_pair_across_without_hydrogen": {"atoms": "S–O", "angstrom": 2.88}, "hydrogens_on_no_anion": 0, "oxygens_with_two_or_more_hydrogens": 0, "silicons_with_under_four_anions": 0, "quench_ps": 14.7, "structure_from_learned_potential": {"lattice_angstrom": [[10.97, 0.0, 0.0], [-5.485, 9.5, 0.0], [0.0, 0.0, 24.128]], "sites_fractional": [["W", 0.1837, 0.6776, 0.0617], ["S", 0.849, 0.3414, 0.9986], ["S", 0.8502, 0.3451, 0.1272], ["W", 0.3503, 0.0115, 0.0618], ["S", 0.0177, 0.6786, 0.9976], ["S", 0.0174, 0.6776, 0.126], ["W", 0.1836, 0.1779, 0.0615], ["S", 0.8509, 0.8442, 0.997], ["S", 0.85, 0.8439, 0.1262], ["W", 0.3499, 0.5104, 0.0618], ["S", 0.0163, 0.1776, 0.9969], ["S", 0.0169, 0.1771, 0.1266], ["W", 0.5169, 0.8439, 0.0618], ["S", 0.1824, 0.51, 0.9973], ["S", 0.1832, 0.511, 0.1266], ["W", 0.5175, 0.3443, 0.0621], ["S", 0.1839, 0.0111, 0.9969], ["S", 0.1836, 0.0129, 0.1259], ["W", 0.6838, 0.678, 0.0613], ["S", 0.3517, 0.3444, 0.9977], ["S", 0.3505, 0.3443, 0.1266], ["W", 0.8496, 0.0105, 0.0618], ["S", 0.516, 0.6767, 0.997], ["S", 0.5173, 0.6773, 0.1264], ["W", 0.6826, 0.1768, 0.0627], ["S", 0.3498, 0.8442, 0.9971], ["S", 0.3506, 0.8445, 0.1261], ["W", 0.8505, 0.5107, 0.0619], ["S", 0.5173, 0.1777, 0.997], ["S", 0.5158, 0.1779, 0.1271], ["W", 0.0175, 0.8449, 0.062], ["S", 0.684, 0.5106, 0.997], ["S", 0.6845, 0.5129, 0.1258], ["W", 0.0161, 0.3434, 0.0623], ["S", 0.683, 0.0111, 0.9974], ["S", 0.6831, 0.01, 0.1269], ["O", 0.7458, 0.5613, 0.5455], ["O", 0.0475, 0.8899, 0.7338], ["Si", 0.4635, 0.5853, 0.7526], ["Sc", 0.5234, 0.7482, 0.3142], ["O", 0.9672, 0.3973, 0.6197], ["O", 0.8415, 0.3292, 0.32], ["O", 0.9948, 0.1351, 0.8518], ["O", 0.0418, 0.5078, 0.5151], ["Si", 0.033, 0.6121, 0.4709], ["O", 0.3872, 0.6471, 0.7908], ["O", 0.4401, 0.1245, 0.3029], ["O", 0.5766, 0.8197, 0.6269], ["Sc", 0.233, 0.9932, 0.78], ["O", 0.8839, 0.5214, 0.4382], ["O", 0.0169, 0.6692, 0.624], ["Si", 0.9256, 0.4374, 0.8403], ["Sc", 0.9831, 0.528, 0.3559], ["O", 0.6101, 0.3404, 0.8497], ["Si", 0.0805, 0.5655, 0.6339], ["O", 0.4628, 0.968, 0.5649], ["O", 0.9168, 0.884, 0.5072], ["Sc", 0.2719, 0.4178, 0.3107], ["Sc", 0.3271, 0.8666, 0.5044], ["Sc", 0.9052, 0.3068, 0.543], ["O", 0.392, 0.7964, 0.3481], ["O", 0.2613, 0.0283, 0.3891], ["Sc", 0.9136, 0.2094, 0.6625], ["Sc", 0.6267, 0.3017, 0.3161], ["O", 0.06, 0.941, 0.2931], ["O", 0.4465, 0.3744, 0.3006], ["Sc", 0.6021, 0.1563, 0.816], ["O", 0.1336, 0.4492, 0.3587], ["Si", 0.7628, 0.5898, 0.2721], ["O", 0.7834, 0.6126, 0.7215], ["Sc", 0.4201, 0.9847, 0.3639], ["O", 0.6598, 0.6148, 0.439], ["O", 0.3041, 0.0478, 0.4995], ["Sc", 0.092, 0.9332, 0.4494], ["Sc", 0.1049, 0.2826, 0.4248], ["O", 0.9111, 0.5001, 0.8996], ["Sc", 0.6731, 0.4424, 0.7731], ["O", 0.4446, 0.9268, 0.7113], ["O", 0.6114, 0.721, 0.7255], ["O", 0.7032, 0.2121, 0.5116], ["O", 0.077, 0.6989, 0.3128], ["Sc", 0.6906, 0.4657, 0.4689], ["O", 0.6915, 0.9388, 0.4941], ["O", 0.4073, 0.0062, 0.8232], ["Sc", 0.0221, 0.0825, 0.5425], ["O", 0.5755, 0.5518, 0.6487], ["O", 0.7818, 0.5393, 0.335], ["O", 0.6459, 0.1066, 0.3587], ["O", 0.0616, 0.2858, 0.5143], ["O", 0.4338, 0.5784, 0.3599], ["O", 0.6171, 0.2549, 0.7429], ["Sc", 0.5492, 0.4428, 0.578], ["O", 0.2305, 0.6034, 0.6047], ["Sc", 0.588, 0.5303, 0.3651], ["O", 0.8863, 0.5187, 0.792], ["Sc", 0.2375, 0.4991, 0.5252], ["Sc", 0.0091, 0.6871, 0.7352], ["Si", 0.7065, 0.6729, 0.6826], ["Sc", 0.3027, 0.6242, 0.4083], ["O", 0.0617, 0.9685, 0.5972], ["O", 0.4697, 0.9851, 0.4448], ["O", 0.8641, 0.0875, 0.3069], ["Si", 0.0607, 0.8008, 0.2701], ["O", 0.8166, 0.2658, 0.8372], ["Sc", 0.384, 0.836, 0.7852], ["O", 0.1858, 0.241, 0.2606], ["O", 0.5077, 0.2519, 0.6127], ["Sc", 0.1463, 0.4645, 0.7576], ["O", 0.2756, 0.4501, 0.4511], ["O", 0.8535, 0.0286, 0.712], ["O", 0.6826, 0.1052, 0.6531], ["Sc", 0.5066, 0.1299, 0.6796], ["Sc", 0.861, 0.9062, 0.3269], ["O", 0.8239, 0.7918, 0.6433], ["Sc", 0.419, 0.6226, 0.6289], ["O", 0.1065, 0.5796, 0.7014], ["O", 0.0854, 0.4704, 0.8332], ["Sc", 0.4932, 0.1562, 0.5401], ["O", 0.1813, 0.289, 0.7767], ["Si", 0.1719, 0.2242, 0.8386], ["O", 0.2425, 0.3481, 0.8845], ["O", 0.1361, 0.6592, 0.4174], ["O", 0.6687, 0.4365, 0.2451], ["Sc", 0.7571, 0.8239, 0.448], ["O", 0.8715, 0.1152, 0.5825], ["O", 0.3269, 0.1318, 0.7152], ["Sc", 0.9987, 0.9796, 0.6738], ["Sc", 0.6767, 0.0765, 0.4469], ["O", 0.6913, 0.6881, 0.2915], ["O", 0.2419, 0.2592, 0.3716], ["Sc", 0.2596, 0.1325, 0.3133], ["O", 0.1937, 0.8666, 0.2272], ["O", 0.0774, 0.7623, 0.5016], ["O", 0.2218, 0.1125, 0.839], ["O", 0.4985, 0.3281, 0.5034], ["O", 0.3937, 0.4927, 0.5687], ["O", 0.3353, 0.6939, 0.4893], ["O", 0.9569, 0.304, 0.7366], ["O", 0.1846, 0.7827, 0.7816], ["O", 0.1346, 0.1299, 0.466], ["O", 0.3767, 0.5965, 0.257], ["O", 0.56, 0.3415, 0.396], ["O", 0.683, 0.8532, 0.3722], ["Sc", 0.8656, 0.1388, 0.7865], ["O", 0.8826, 0.1954, 0.4078], ["Sc", 0.652, 0.98, 0.575], ["O", 0.4989, 0.4663, 0.7708], ["Sc", 0.9329, 0.7606, 0.5726], ["O", 0.1084, 0.2018, 0.6632], ["Sc", 0.6346, 0.9349, 0.7016], ["Sc", 0.3465, 0.2127, 0.4403], ["O", 0.9062, 0.7012, 0.24], ["O", 0.6562, 0.0102, 0.7861], ["O", 0.9315, 0.8846, 0.3981], ["O", 0.3394, 0.5067, 0.7032], ["Sc", 0.2822, 0.2835, 0.7058], ["Si", 0.8169, 0.1791, 0.3442], ["H", 0.2383, 0.8114, 0.2214], ["H", 0.0883, 0.1906, 0.2495], ["H", 0.4887, 0.3964, 0.2637], ["H", 0.3792, 0.5941, 0.2171], ["H", 0.5258, 0.334, 0.865], ["H", 0.214, 0.4184, 0.8804], ["H", 0.9733, 0.1337, 0.8909], ["H", 0.8158, 0.4736, 0.9093]]}, "structure_after_r2scan": {"lattice_angstrom": [[10.97, 0.0, 0.0], [-5.485, 9.5, 0.0], [0.0, 0.0, 24.128]], "sites_fractional": [["W", 0.2254, 0.6883, 0.061], ["S", 0.8917, 0.352, 0.9969], ["S", 0.8923, 0.3551, 0.1268], ["W", 0.3921, 0.0218, 0.0613], ["S", 0.0594, 0.6884, 0.9958], ["S", 0.0579, 0.6868, 0.1254], ["W", 0.226, 0.1885, 0.0607], ["S", 0.8928, 0.8552, 0.9959], ["S", 0.8926, 0.855, 0.1261], ["W", 0.3928, 0.5212, 0.061], ["S", 0.0578, 0.1875, 0.9962], ["S", 0.0589, 0.1873, 0.1261], ["W", 0.5586, 0.8544, 0.0612], ["S", 0.2252, 0.521, 0.9963], ["S", 0.2258, 0.5215, 0.1259], ["W", 0.559, 0.3548, 0.0615], ["S", 0.2261, 0.0216, 0.9957], ["S", 0.2255, 0.0232, 0.1258], ["W", 0.726, 0.6886, 0.0609], ["S", 0.3937, 0.355, 0.9961], ["S", 0.3923, 0.3546, 0.1265], ["W", 0.8919, 0.021, 0.0612], ["S", 0.5587, 0.6882, 0.9959], ["S", 0.5594, 0.6879, 0.1262], ["W", 0.7254, 0.1876, 0.062], ["S", 0.3923, 0.8552, 0.9961], ["S", 0.392, 0.8547, 0.1263], ["W", 0.8925, 0.5208, 0.0606], ["S", 0.5595, 0.1881, 0.9964], ["S", 0.5585, 0.1882, 0.1268], ["W", 0.0595, 0.8551, 0.061], ["S", 0.7249, 0.5211, 0.9963], ["S", 0.7267, 0.5225, 0.1253], ["W", 0.0584, 0.354, 0.0615], ["S", 0.7252, 0.0215, 0.9963], ["S", 0.7253, 0.0204, 0.1267], ["O", 0.7334, 0.5587, 0.5459], ["O", 0.0358, 0.887, 0.7337], ["Si", 0.4508, 0.582, 0.752], ["Sc", 0.51, 0.7438, 0.3134], ["O", 0.9573, 0.3952, 0.6201], ["O", 0.8255, 0.3242, 0.3212], ["O", 0.9869, 0.1386, 0.8521], ["O", 0.0298, 0.5041, 0.515], ["Si", 0.0201, 0.6078, 0.4708], ["O", 0.3746, 0.6425, 0.7909], ["O", 0.4282, 0.1211, 0.3039], ["O", 0.5666, 0.8183, 0.6265], ["Sc", 0.2196, 0.9888, 0.7809], ["O", 0.8704, 0.5163, 0.4385], ["O", 0.0047, 0.6663, 0.625], ["Si", 0.9131, 0.4342, 0.8397], ["Sc", 0.97, 0.5223, 0.3562], ["O", 0.5988, 0.3393, 0.8489], ["Si", 0.0696, 0.5635, 0.6343], ["O", 0.4489, 0.9653, 0.5667], ["O", 0.9059, 0.881, 0.5071], ["Sc", 0.2595, 0.4135, 0.3115], ["Sc", 0.3134, 0.863, 0.5064], ["Sc", 0.8942, 0.3039, 0.5434], ["O", 0.3818, 0.7934, 0.3494], ["O", 0.2498, 0.026, 0.3895], ["Sc", 0.9019, 0.2067, 0.6633], ["Sc", 0.6127, 0.3009, 0.3145], ["O", 0.0504, 0.9358, 0.2929], ["O", 0.4386, 0.3728, 0.3009], ["Sc", 0.5903, 0.1535, 0.8161], ["O", 0.1211, 0.4445, 0.3593], ["Si", 0.7529, 0.5876, 0.2709], ["O", 0.7715, 0.6112, 0.7217], ["Sc", 0.4091, 0.9817, 0.3652], ["O", 0.6499, 0.6137, 0.4392], ["O", 0.2901, 0.0434, 0.4999], ["Sc", 0.0815, 0.9309, 0.4494], ["Sc", 0.0926, 0.2797, 0.4251], ["O", 0.892, 0.498, 0.8976], ["Sc", 0.6613, 0.4388, 0.772], ["O", 0.4317, 0.9215, 0.7113], ["O", 0.5983, 0.7184, 0.725], ["O", 0.6894, 0.2056, 0.5143], ["O", 0.0662, 0.6933, 0.313], ["Sc", 0.6773, 0.4627, 0.4689], ["O", 0.6811, 0.9372, 0.4943], ["O", 0.3953, 0.0036, 0.8223], ["Sc", 0.0099, 0.0791, 0.5422], ["O", 0.5633, 0.549, 0.6488], ["O", 0.77, 0.5377, 0.3343], ["O", 0.6331, 0.0974, 0.3599], ["O", 0.0515, 0.2836, 0.515], ["O", 0.4221, 0.5747, 0.3599], ["O", 0.6049, 0.2503, 0.7427], ["Sc", 0.537, 0.4396, 0.5784], ["O", 0.2193, 0.6028, 0.6046], ["Sc", 0.5798, 0.5314, 0.3649], ["O", 0.8742, 0.5122, 0.7899], ["Sc", 0.2262, 0.4968, 0.5253], ["Sc", 0.9971, 0.6838, 0.7344], ["Si", 0.6942, 0.6706, 0.6826], ["Sc", 0.291, 0.6213, 0.4082], ["O", 0.0493, 0.9655, 0.5972], ["O", 0.4566, 0.9835, 0.4465], ["O", 0.857, 0.0877, 0.3089], ["Si", 0.0518, 0.796, 0.2701], ["O", 0.8052, 0.2622, 0.8369], ["Sc", 0.3712, 0.8321, 0.7857], ["O", 0.1747, 0.2367, 0.2613], ["O", 0.4941, 0.2486, 0.6135], ["Sc", 0.1353, 0.4617, 0.7583], ["O", 0.2639, 0.4472, 0.4512], ["O", 0.8415, 0.0254, 0.7124], ["O", 0.6715, 0.1025, 0.6534], ["Sc", 0.4919, 0.124, 0.6798], ["Sc", 0.8501, 0.9034, 0.3262], ["O", 0.8114, 0.7897, 0.6433], ["Sc", 0.4079, 0.6215, 0.6291], ["O", 0.0961, 0.5762, 0.7017], ["O", 0.0737, 0.4685, 0.8339], ["Sc", 0.4796, 0.1526, 0.5407], ["O", 0.1726, 0.2885, 0.7771], ["Si", 0.1638, 0.2248, 0.8391], ["O", 0.2389, 0.3493, 0.8847], ["O", 0.1226, 0.6546, 0.4173], ["O", 0.66, 0.4342, 0.2438], ["Sc", 0.7468, 0.8228, 0.4476], ["O", 0.8612, 0.1128, 0.583], ["O", 0.3153, 0.1288, 0.7165], ["Sc", 0.9874, 0.9773, 0.6742], ["Sc", 0.6634, 0.0742, 0.4481], ["O", 0.6806, 0.6851, 0.2897], ["O", 0.232, 0.2574, 0.372], ["Sc", 0.2473, 0.1275, 0.3136], ["O", 0.1885, 0.86, 0.2286], ["O", 0.0646, 0.7579, 0.5018], ["O", 0.2101, 0.1105, 0.8397], ["O", 0.4859, 0.325, 0.5039], ["O", 0.3819, 0.4903, 0.5692], ["O", 0.3231, 0.692, 0.489], ["O", 0.9457, 0.3, 0.7374], ["O", 0.172, 0.7787, 0.7812], ["O", 0.1233, 0.1278, 0.4659], ["O", 0.361, 0.5921, 0.258], ["O", 0.5488, 0.3412, 0.3962], ["O", 0.6714, 0.8442, 0.3708], ["Sc", 0.8536, 0.1341, 0.787], ["O", 0.8696, 0.1943, 0.4094], ["Sc", 0.6412, 0.9803, 0.5754], ["O", 0.4859, 0.4617, 0.7689], ["Sc", 0.9198, 0.7572, 0.5727], ["O", 0.0974, 0.199, 0.6647], ["Sc", 0.6229, 0.9323, 0.7018], ["Sc", 0.335, 0.211, 0.4405], ["O", 0.8983, 0.6971, 0.2393], ["O", 0.644, 0.0075, 0.786], ["O", 0.9218, 0.8858, 0.3979], ["O", 0.3265, 0.5043, 0.7028], ["Sc", 0.2737, 0.2821, 0.7061], ["Si", 0.8042, 0.1755, 0.3456], ["H", 0.2329, 0.8034, 0.2269], ["H", 0.0755, 0.1868, 0.2525], ["H", 0.4741, 0.3967, 0.2631], ["H", 0.3488, 0.585, 0.2184], ["H", 0.5135, 0.3312, 0.8639], ["H", 0.2109, 0.4202, 0.8815], ["H", 0.9631, 0.1373, 0.8908], ["H", 0.7949, 0.4723, 0.9032]]}, "definitions": "The barrier for holes is the channel's valence edge less the insulator's, and that for electrons is the insulator's conduction edge less the channel's. By our own rule, the glass's valence edge passes over one filled level for every 20 anions, which in oxides usually puts it 0.2 to 0.7 eV under the highest, and with nitrogen can put it further. Its conduction edge passes over up to as many empty levels that are spread over fewer than ten atoms.", "run_times": ["r²SCAN and HSE06 on the channel in our DFT code, 2 runs (3 to 12 atoms): 22 to 28 s each on 16 vCPUs (AMD EPYC, Intel Xeon).", "melt, quench and vibrations of the glass with PET-MAD, 6 runs (104 atoms): 2,207 to 3,698 s each on 4 vCPUs (AMD EPYC).", "r²SCAN relaxation of the glass in our DFT code, 6 runs (104 atoms): 106 to 353 s each on 16 vCPUs (AMD EPYC, Intel Xeon).", "levels of the glass in our DFT code, once with HSE06 and twice with dielectric-dependent PBE0, 6 runs (104 atoms): 241 to 476 s each on 16 vCPUs (AMD EPYC, Intel Xeon).", "melt and quench of the film with PET-MAD, 16 runs (129 atoms): 1,829 to 2,538 s each on 4 vCPUs (AMD EPYC).", "relaxation of the sheet on the film with PET-MAD and D3, 16 runs (165 atoms): 393 to 1,036 s each on 4 vCPUs (AMD EPYC).", "r²SCAN+rVV10 relaxation of the stack in our DFT code, 16 runs (165 atoms): 64 to 180 s each on 16 vCPUs (AMD EPYC, Intel Xeon)."]}